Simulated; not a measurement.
{"formula": "La2Ga3", "space_group": "Cmcm", "property": "plasma frequency and Fermi velocity", "method": {"name": "r²SCAN", "program": "The DFT code and BoltzTraP2 26.3.1", "known_error": "In our tests on 28 metals, its plasma frequencies missed the measured ones by 13% in the median and were mostly too high, most of all in the magnets Fe and FeSn, at 1.7 and 2.6 times the measured."}, "notes": ["BoltzTraP2 interpolated the bands from 154 irreducible k-points. The sums over the Fermi surface are at 300 K, without spin–orbit coupling. The plasma frequency is Drude's, unscreened. All electrons are taken to have one mean free path λ, which isn't calculated. Correlations that make electrons heavier are left out."], "structure": {"cell": {"a": 4.522, "b": 26.592, "c": 4.265}, "sites": [["La", "4c", 0, 0.0718, 0.25], ["La", "4c", 0, 0.7983, 0.25], ["Ga", "4c", 0, 0.3833, 0.25], ["Ga", "4c", 0, 0.4767, 0.25], ["Ga", "4c", 0, 0.6699, 0.25]], "relaxed_in": "r²SCAN", "starting_structure": "a calculated one from the Alexandria database"}, "values": {"plasma_frequency_eV": 2.27, "rms_fermi_velocity_1e5_m_per_s": 3.37, "resistivity_times_mean_free_path_1e-16_ohm_m2": 33.4, "lowest_plasma_frequency_eV": 1.8, "highest_plasma_frequency_eV": 2.99, "resistivity_times_mean_free_path_along_best_axis_1e-16_ohm_m2": 19.9, "resistivity_times_mean_free_path_along_worst_axis_1e-16_ohm_m2": 53.2}, "ground_state": {"method": "r²SCAN", "program": "dft", "energy_above_hull_meV_per_atom": 0, "magnetic_order": "none"}, "notes_on_the_results": {"notes": ["The plasma frequency is 2.99 eV along c, 1.83 along a and 1.80 along b, with a root mean square of 2.27. On their own k-mesh, these sums have 0.45 states per eV and atom at the Fermi level.", "The resistivity times λ is 19.9 × 10⁻¹⁶ Ω m² along c, 48.1 along a and 53.2 along b, with a harmonic mean of 33.4."]}, "run_times": {"this_property": ["r²SCAN single point with band energies, 3 runs (10 atoms, 243 k-points): from 13 s (bands at 68 k-points) to 25 s (bands at 320 k-points) on 16 vCPUs (AMD EPYC), summing to 53 s.", "BoltzTraP2, band interpolation and Boltzmann transport, 2 runs (10 atoms, 7 bands): 3 s (68 irreducible k-points) and 3 s (154 irreducible k-points) on 4 vCPUs (AMD EPYC).", "Together these used 15 vCPU-minutes."]}}